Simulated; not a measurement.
{"formula": "Co3S4", "space_group": "C2/m", "property": "plasma frequency and Fermi velocity", "method": {"name": "r²SCAN", "program": "The DFT code and BoltzTraP2 26.3.1", "known_error": "In our tests on 28 metals, its plasma frequencies missed the measured ones by 13% in the median and were mostly too high, most of all in the magnets Fe and FeSn, at 1.7 and 2.6 times the measured."}, "notes": ["BoltzTraP2 interpolated the bands from 1156 irreducible k-points. The sums over the Fermi surface are at 300 K, without spin–orbit coupling. The plasma frequency is Drude's, unscreened. All electrons are taken to have one mean free path λ, which isn't calculated. Correlations that make electrons heavier are left out.", "These are the figures of the magnetic order that is given, and can change much with that order.", "The remaining notes are on the crystal's structure and ground state.", "Without a U, r²SCAN can turn an insulating sulfide or selenide with moments into a metal, as r²SCAN did GaV₄S₈ in our tests, though most such metals had no gap in HSE06 either."], "caution": "The crystal's structure or ground state is in some doubt; see the notes after the results.", "structure": {"cell": {"a": 9.885, "b": 10.278, "c": 5.888, "beta": 107.09}, "sites": [["Co", "2a", 0, 0, 0], ["Co", "4h", 0, 0.1604, 0.5], ["Co", "4i", 0.3528, 0, 0.5486], ["Co", "8j", 0.1392, 0.3521, 0.0527], ["S", "4i", 0.119, 0, 0.3903], ["S", "4i", 0.4166, 0, 0.2191], ["S", "8j", 0.1276, 0.1582, 0.8863], ["S", "8j", 0.1458, 0.2936, 0.3997]], "relaxed_in": "r²SCAN", "starting_structure": "a guess, made by putting other elements into another crystal's structure, and relaxing or resizing it with learned potentials"}, "values": {"plasma_frequency_eV": 1.31, "rms_fermi_velocity_1e5_m_per_s": 1.98, "resistivity_times_mean_free_path_1e-16_ohm_m2": 62.6, "lowest_plasma_frequency_eV": 0.9, "highest_plasma_frequency_eV": 1.8, "resistivity_times_mean_free_path_along_best_axis_1e-16_ohm_m2": 36.7, "resistivity_times_mean_free_path_along_worst_axis_1e-16_ohm_m2": 100.0}, "ground_state": {"method": "r²SCAN", "program": "dft", "energy_above_hull_meV_per_atom": 67, "magnetic_order": "antiferromagnetic", "kind_of_order_is_decided_in_this_method": false}, "notes_on_the_results": {"notes": ["The plasma frequency is 1.80 eV at 16° from c, 1.03 at 16° from the normal to the bc plane and 0.90 along b, with a root mean square of 1.31. On their own k-mesh, these sums have 0.23 states per eV and atom at the Fermi level.", "The resistivity times λ is 36.7 × 10⁻¹⁶ Ω m² at 18° from c, 93.9 at 18° from the normal to the bc plane and 100 along b, with a harmonic mean of 62.6.", "The remaining notes are on the crystal's structure and ground state.", "The crystal lies 67 meV per atom above another structure of this formula, a measured one (COD 1011005) in space group Fd-3m.", "The magnetic order is undecided, since the lowest states are too close to rank with confidence. DFT often gives a metal weak moments that the real one lacks, so this one's may not be real."]}, "run_times": {"this_property": ["r²SCAN single point with band energies, 7 runs (21 atoms, 324 k-points, spin-polarised): from 2.0 min (bands at 320 k-points) to 4.6 min (bands at 385 k-points) on 16 vCPUs, summing to 21 min.", "BoltzTraP2, band interpolation and Boltzmann transport, 3 runs (21 atoms, 8 bands): from 3 s (388 irreducible k-points) to 6 s (1,156 irreducible k-points) on 4 vCPUs (AMD EPYC), summing to 13 s.", "Together these used 5.7 vCPU-hours."]}}